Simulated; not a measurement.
{"formula": "NH4FeMo2O8", "space_group": "Pnma", "property": "Bader charges", "method": {"name": "r²SCAN+U (U = 2.5 eV on Fe and 2.7 eV on Mo), with Bader's analysis of the density", "program": "our DFT code", "known_error": "In our tests on over 100 crystals, our DFT code's and VASP's mean charges of an element differed by 0.01 e in the median, and by about 0.3 e at most, in perchlorates, where our DFT code's match a calculation with all the electrons."}, "notes": ["Sites are numbered by element in the order of the structure's list, and are given only where an element's atoms differ by 0.05 e or more.", "A Bader charge is not an oxidation state: in a salt it's usually smaller, and in an alloy it also counts how the atoms share the space.", "Our own script averages the atoms' charges, and gives any maximum of the density on a bond between two like atoms of a non-metal or metalloid to those atoms.", "The remaining notes are on the crystal's structure and ground state.", "In our tests on oxides, the gap in r²SCAN with a U missed measured ones by 0.5 eV on average, and was about as often too wide as too narrow.", "r²SCAN+U can choose the wrong magnetic order, or give one to a crystal that really has none."], "structure": {"cell": {"a": 14.794, "b": 5.671, "c": 8.77}, "sites": [["N", "4c", 0.1178, 0.25, 0.0388], ["H", "4c", 0.0717, 0.25, 0.1263], ["H", "4c", 0.1815, 0.25, 0.085], ["H", "8d", 0.109, 0.1027, 0.9727], ["Fe", "4c", 0.3835, 0.25, 0.1893], ["Mo", "4c", 0.2203, 0.25, 0.4993], ["Mo", "4c", 0.4659, 0.25, 0.7924], ["O", "4c", 0.1354, 0.25, 0.3673], ["O", "4c", 0.3244, 0.25, 0.3926], ["O", "4c", 0.3648, 0.25, 0.6961], ["O", "4c", 0.4486, 0.25, 0.9913], ["O", "8d", 0.0306, 0.501, 0.7694], ["O", "8d", 0.204, 0.5111, 0.6103]], "relaxed_in": "r²SCAN+U (U = 2.5 eV on Fe and 2.7 eV on Mo)", "starting_structure": "a measured one from the Crystallography Open Database"}, "values": {"mean_charges_e": {"N": -1.15, "H": 0.5, "Fe": 2.04, "Mo": 2.78, "O": -1.06}, "charges_of_unlike_sites_e": {"O1": -0.92, "O2": -1.11, "O3": -0.96, "O4": -1.06, "O5": -1.12, "O6": -1.09}, "mean_basin_volumes_Å3": {"N": 14.6, "H": 2.6, "Fe": 7.5, "Mo": 10.8, "O": 16.0}}, "ground_state": {"method": "r²SCAN+U", "program": "our DFT code", "energy_above_hull_meV_per_atom": 44, "magnetic_order": "antiferromagnetic"}, "run_times": {"this_property": ["Our DFT code, r²SCAN+U single point with Bader charges (64 atoms, 60 k-points, spin-polarised): 3.4 min on 16 vCPUs (Intel Xeon)."]}}